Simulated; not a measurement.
{"formula": "La2AgAlTe5", "space_group": "Cmc2_1", "property": "lattice thermal conductivity", "of": {"temperature_K": 600}, "method": {"name": "the phonons' Boltzmann equation with three-phonon, four-phonon and isotope scattering, and wave-like tunnelling between branches, on forces from r²SCAN+rVV10", "program": "The DFT code, phono3py 4.13 and FourPhonon 1.3, with our own scripts for the force constants", "known_error": "In our tests near 300 K, some in PBEsol, crystals that were too anharmonic for this method or had imaginary modes came out at 0.3 to 4 times the measured value."}, "notes": ["The crystal is taken as perfectly ordered, and any mixing of its elements on one kind of site, as in a solid solution, would usually lower the conductivity, and greatly if their masses differ widely.", "An element's sites are numbered in the order in which the structure lists them.", "Wavevectors q are in the reciprocal axes of the conventional cell.", "The values leave out spin–orbit coupling.", "The remaining notes are on the crystal's structure and ground state.", "r²SCAN+rVV10 puts Cu's and Ag's filled d levels too high, so such a compound's gap is typically 0.6 to 1.1 eV too narrow, and can close."], "caution": "Some of these results are doubtful; see the notes after them.", "values": {"conductivity_W_per_m_K": null}, "structure": {"cell": {"a": 4.345, "b": 19.621, "c": 12.814}, "sites": [["Ag", "4a", 0, 0.2221, 0], ["La", "4a", 0, 0.1191, 0.3404], ["La", "4a", 0, 0.1281, 0.7236], ["Al", "4a", 0, 0.4265, 0.5692], ["Te", "4a", 0, 0.0421, 0.9596], ["Te", "4a", 0, 0.2894, 0.3537], ["Te", "4a", 0, 0.3118, 0.6702], ["Te", "4a", 0, 0.3634, 0.0286], ["Te", "4a", 0, 0.4971, 0.7432]], "relaxed_in": "r²SCAN+rVV10", "starting_structure": "a calculated one from the Alexandria database"}, "ground_state": {"method": "r²SCAN+rVV10", "program": "dft", "energy_above_hull_meV_per_atom": 40, "magnetic_order": "none"}, "notes_on_the_results": {"notes": ["The conductivity isn't settled, since at 600 K the calculated widths of its phonons are on average 20.3% of their frequencies, counting none as over 100%, and we trust this perturbation theory only up to 8%. Without four-phonon scattering, whose calculated rates are unsure once they are so high, the mean width would be 10.5%. The fitted force constants give no imaginary phonon.", "The solution itself came to 0.30 W/(m K), as a mean over directions. That and the figures below may be far off, and count as no values. In our tests, crystals that were too anharmonic mostly came out at 0.4 to 0.9 times their measured conductivities, but CuI at 4 times. The force constants were fitted to the forces in 78 randomly displaced supercells, with Born charges found by perturbation theory with r²SCAN.", "By direction, the solution came to 0.38 W/(m K) along a, 0.22 along b and 0.29 along c.", "The heat capacity is 1.35 MJ/(m³ K). In displacements as large as classical thermal motion's, the cubic forces are 29% of the harmonic ones. The strongest bonds set that figure, which says little of a loosely held atom. Over all the modes, most of which carry little heat, the phonons' widths are on average 20.3% of their frequencies, and would be 10.5% without four-phonon scattering. Four-phonon collisions make 40% of the scattering of those that carry the heat.", "Half of the heat is carried by phonons below 29 cm⁻¹, and nine tenths below 287, in a spectrum that reaches 354 and whose widest gap runs from 152 to 270. Half is carried by free paths of over 0.97 nm, in modes that hold 1.2% of the heat capacity. Half is carried by phonons that are faster than 1.4 km/s, and half by those that live longer than 0.93 ps. These medians follow whichever modes still carry the heat, so more scattering can raise them.", "By frequency, in steps of 50 cm⁻¹ from zero, the shares of the heat are 57, 21, 8, 0, 0, 5 and 8%. By branch, counted from the lowest at each wavevector, the first 6 carry 25, 9, 16, 1, 1 and 1%, and the other 48 together 47%.", "These are the 8 modes with the largest shares of the heat on this mesh of 390 wavevectors, each with its number of equivalent wavevectors, its frequency, speed and lifetime, and their joint share: branch 3 at q = (0, 0, 1/5), ×2, 18 cm⁻¹, 3.2 km/s, 8.2 ps, 5.4%; branch 1 at q = (0, 0, 1/5), ×2, 8 cm⁻¹, 1.6 km/s, 31 ps, 5.0%; branch 3 at q = (0, 1/3, 0), ×2, 18 cm⁻¹, 3.0 km/s, 7.3 ps, 4.7%; branch 1 at q = (0, 1/3, 0), ×2, 9 cm⁻¹, 1.5 km/s, 23 ps, 4.0%; branch 1 at q = (1/13, 0, 1/5), ×4, 13 cm⁻¹, 1.7 km/s, 9.7 ps, 3.3%; branch 1 at q = (1/13, 0, 0), ×2, 11 cm⁻¹, 1.8 km/s, 12 ps, 3.0%; branch 3 at q = (0, 1/3, 1/5), ×4, 24 cm⁻¹, 2.8 km/s, 2.7 ps, 2.5%; branch 1 at q = (0, 1/3, 1/5), ×4, 13 cm⁻¹, 1.6 km/s, 6.7 ps, 2.1%. The modes nearest Γ also stand for the longer waves that the mesh misses, so their shares, and those of the lowest frequencies, depend on the mesh. The four-phonon rates are sampled at random, so the lifetime and share of a mode that is scattered mostly that way can be far off.", "It would be 30% higher without four-phonon scattering, the same with one isotope of each element, and the same by relaxation times. Tunnelling between modes gives 67% of it, or 0.20 W/(m K), which is left out of the shares of the heat above. Our own correction for the longest sound waves, which phono3py's mesh samples poorly, gives 5% of the conductivity. In grains of 100 nm, whose walls scatter every phonon, it is 0.29 W/(m K), or 97% as much. That includes 0.20 W/(m K) of tunnelling, which was calculated again with the walls' scattering added to the modes' widths. Of the heat in those grains, tunnelling aside, half is carried below 45 cm⁻¹ and nine tenths below 291, and the lowest three branches carry 46%. With tunnelling, the conductivity within such a grain is 0.38 W/(m K) along a, 0.21 along b and 0.28 along c. Tunnelling isn't calculated again for the mean values without four-phonon scattering and with one isotope of each element, but is held at 0.20 W/(m K).", "By the fitted force constants, the lowest optical mode at Γ is 30 cm⁻¹, moving the atoms mostly along b, with 40% of its kinetic energy on Te (14% on Te5), 35% on La (22% on La2 and 13% on La1) and 24% on Ag; and the lowest mode of the waves that double the cell, at q = (0, 0, 1/2), is 20 cm⁻¹, moving the atoms mostly along b, with 56% of its kinetic energy on Te (13% on Te5 and 12% on Te4), 29% on La (17% on La2 and 12% on La1) and 13% on Ag. Under 40 cm⁻¹ the fit can be off by tens of cm⁻¹, and can hide a weak instability. A mode can be low because its atoms are heavy, so these shares needn't show which atom is held most loosely.", "At 600 K its phonons are strongly damped. Heat then also shifts their frequencies, which is left out, and can change the value by a third or more.", "A separate calculation of its harmonic spectrum, by frozen waves, found no imaginary mode at its own wavevectors."]}, "run_times": {"this_property": ["Drawing of randomly displaced supercells: 1 s on 4 vCPUs (AMD EPYC).", "r²SCAN+rVV10 single point, 82 runs: from 18 s (54 atoms, 4 k-points) to 3.1 min (90 atoms, 8 k-points) on 16 vCPUs, summing to 74 min.", "r²SCAN DFPT permittivity and Born charges with their ground state (18 atoms, 81 k-points, further k-points of its own for the field's response): 6.7 min on 16 vCPUs (Intel Xeon).", "phono3py and FourPhonon, phonon Boltzmann transport with three-phonon scattering and randomly sampled four-phonon processes, after a fit of force constants to given forces (18 atoms, 390 three-phonon q-points): 4.8 min on 16 vCPUs (AMD EPYC).", "Together these used 23 vCPU-hours."]}}